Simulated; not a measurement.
{"formula": "TiFe", "space_group": "Pm-3m", "property": "the elastic constants, and the bulk, shear and Young's moduli", "method": {"name": "small strains, starting from the crystal as relaxed in OFR2", "program": "VASP 6.6.1", "run_in": "OFR2", "as_run": ["VASP strained the relaxed crystal, in OFR2."], "in_general": "The cell is strained slightly along each independent direction, its atoms are relaxed, and the elastic constants are read from the stresses, in the ground state's own method and magnetic order. The moduli are Hill's means for a dense polycrystal at 0 K. They say how a perfect crystal gives at first, and nothing of when it yields or breaks. Our DFT code, VASP or ABINIT gives the forces and stresses, and our own scripts fit the constants to them. Outside our DFT code they also relax the atoms, and they correct VASP's stress for its cutoff."}, "notes": ["VASP strained the relaxed crystal, in OFR2."], "values": {"bulk_modulus_in_GPa": 211, "shear_modulus_in_GPa": 114, "Young's_modulus_in_GPa": 289}, "structure": {"cell": {"a": 2.926}, "sites": [["Ti", "1a", 0, 0, 0], ["Fe", "1b", 0.5, 0.5, 0.5]], "relaxed_in": "OFR2", "starting_structure": "a measured one from the Crystallography Open Database"}, "notes_on_the_results": {"notes": ["Elastic constants in GPa (atoms relaxed under strains of about 2%): C₁₁ = 426, C₁₂ = 103, C₄₄ = 89.9.", "A polycrystal, by Hill's mean: bulk modulus 211 GPa, shear modulus 114 GPa, Young's modulus 289 GPa, Poisson's ratio 0.27."]}, "run_times": {"this_calculation": ["The learned potential PET-OMat, finite-difference Hessian to precondition DFT's relaxation, 2 runs (2 atoms): 1 s each on 4 vCPUs (Intel Xeon).", "VASP, OFR2 relaxation in a fixed cell for the elastic constants, 2 runs (2 atoms, 28×28×28 k-mesh, 1 step): 3.5 to 3.7 min each on 32 vCPUs (Intel Xeon).", "Together these used 3.9 vCPU-hours."]}}